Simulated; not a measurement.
{"formula": "Cu2Pd3Se8", "space_group": "C2/m", "property": "band gap", "method": {"name": "HSE06, without phonons or spin–orbit coupling", "program": "dft", "known_error": "In our tests HSE06 closed several narrow gaps, of up to 0.3 eV, and an optical one of 0.75 eV. A zero can also be false where the real crystal has a lower symmetry."}, "notes": ["The calculation keeps the crystal's symmetry, so it could miss a gap that needs orbitals or charges to order, or atoms to pair."], "structure": {"cell": {"a": 9.713, "b": 7.425, "c": 7.568, "beta": 93.04}, "sites": [["Cu", "4i", 0.1622, 0, 0.6814], ["Pd", "2a", 0, 0, 0], ["Pd", "4h", 0, 0.2501, 0.5], ["Se", "4i", 0.1076, 0, 0.336], ["Se", "4i", 0.4056, 0, 0.6656], ["Se", "8j", 0.1535, 0.2552, 0.9009]], "relaxed_in": "r²SCAN", "starting_structure": "a calculated one from the Alexandria database"}, "values": {"band_gap_eV": 0.0}, "ground_state": {"method": "r²SCAN", "program": "dft", "energy_above_hull_meV_per_atom": 114, "band_gap_eV": 0.0, "magnetic_order": "none"}, "run_times": {"this_property": ["HSE06 single point with band energies (13 atoms, 75 k-points, bands at 15 k-points): 78 s on 16 vCPUs (Intel Xeon).", "HSE06 single point (13 atoms, 75 k-points): 34 s on 16 vCPUs (Intel Xeon).", "Together these used 30 vCPU-minutes."]}}